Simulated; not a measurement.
{"formula": "Ni9AlSb2", "space_group": "P4/mmm", "property": "orbital make-up of the electronic states", "method": {"name": "r²SCAN, with Löwdin's projections of the states", "program": "our DFT code", "known_error": "In our tests on 61 crystals, our DFT code and VASP agreed within 0.05 eV on a centre and 1 point on a share nine times in ten, but another choice of orbitals often changes a share by 10 to 60% of itself, and typically moves a centre by 0.1 eV, or by 0.3 for an early metal's d and 0.7 for a metal's p."}, "notes": ["Our DFT code projects the states on free atoms' orbitals, made orthogonal by Löwdin's method, and our own script averages over energy, so counts and shares are approximate.", "A shell's centre is the mean energy of the middle 80% of its filled states, over all its element's atoms, and its marks are the means around their 10% and 90% points. Its count includes its share of the bonds, so a formally empty shell has one too.", "Energies are from the Fermi level, and states are counted down to −12 eV, or −17 for Al 3p, Sb 5s and Sb 5p. A shell may have gaps between its marks, so its centre is a mean and needn't be a level. Weight in a distant band can pull a mark far out, and the centre too.", "Densities of states are of both spins, and are converged to about 5%, except beside narrow peaks and in dips. Those at the Fermi level are averaged over about 0.1 eV, so beside a steep edge they take in its tail.", "The rest of the states lies in shells that aren't named, such as most elements' outer s, or in no orbital, as between the atoms. Most metals' empty p shells aren't projected on, so their neighbours' counts and shares take in part of that weight.", "These states are calculated without spin–orbit coupling, which would split Sb 5p."], "values": {"filled_shells": {"Ni 3d": {"electrons_per_atom": 8.9, "centre_eV": -2.03, "lower_mark_eV": -3.9, "upper_mark_eV": -0.7}, "Al 3p": {"electrons_per_atom": 2.4, "centre_eV": -4.31, "lower_mark_eV": -7.4, "upper_mark_eV": -1.9}, "Sb 5s": {"electrons_per_atom": 1.6, "centre_eV": -11.08, "lower_mark_eV": -12.8, "upper_mark_eV": -4.3}, "Sb 5p": {"electrons_per_atom": 3.5, "centre_eV": -5.59, "lower_mark_eV": -7.8, "upper_mark_eV": -2.7}}, "states_at_the_fermi_level_per_eV_per_atom": 0.37, "mean_states_per_eV_per_atom_in_ranges_from_the_fermi_level": {"−1.5 to 0 eV": 1.81, "−0.3 to 0 eV": 0.62, "0 to 0.3 eV": 0.58, "0 to 1.5 eV": 0.46}, "shares_at_the_fermi_level_percent": {"Ni 3d": 82, "Sb 5p": 11, "Al 3p": 2, "the rest": 4}, "states_at_the_fermi_level_per_eV_per_atom_of_its_element": {"Ni 3d": 0.41, "Al 3p": 0.09, "Sb 5s": 0.007, "Sb 5p": 0.26}}, "structure": {"cell": {"a": 3.646, "c": 10.841}, "sites": [["Ni", "1a", 0, 0, 0], ["Ni", "2e", 0, 0.5, 0.5], ["Ni", "2g", 0, 0, 0.3321], ["Ni", "4i", 0, 0.5, 0.1574], ["Al", "1c", 0.5, 0.5, 0], ["Sb", "2h", 0.5, 0.5, 0.3256]], "relaxed_in": "r²SCAN", "starting_structure": "a calculated one from the Alexandria database"}, "ground_state": {"method": "r²SCAN", "program": "our DFT code", "energy_above_hull_meV_per_atom": 17, "magnetic_order": "none"}, "notes_on_the_results": {"notes": ["Within 1.5 eV of the Fermi level the density of states, per eV and atom and averaged over about 0.1 eV, is highest (3.76) at −1.45 eV. It stays above half of that from −1.73 to −0.83 eV, which reaches beyond those 1.5 eV. Within 1.5 eV of the Fermi level it is lowest (0.26) at the upper end of that range."]}, "run_times": {"this_property": ["Our DFT code, r²SCAN single point with density of states (12 atoms, 400 k-points, 1,944-point k-mesh for the density of states): 33 s on 16 vCPUs (AMD EPYC)."]}}